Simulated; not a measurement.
{"formula": "CeCuS2", "space_group": "P2_1/c", "property": "refractive index and optical absorption", "method": {"name": "r²SCAN by independent particles, moved to HSE06's gap, without excitons, local fields, phonons or spin–orbit coupling", "program": "dft", "known_error": "We have no test on magnets, and in our tests on 54 other crystals with direct gaps over 1.2 eV, it missed the refractive index measured below the gap by 3% on average."}, "notes": ["Spin–orbit coupling, which is left out, splits a partly filled f shell, and may change the gap and this spectrum markedly.", "The onsets share the error of HSE06's gap. We have no test on such magnets, and in our tests on 44 magnetic insulators of 3d metals HSE06 missed the measured gap by 0.7 eV on average.", "The remaining notes are on the crystal's structure and ground state.", "A real form can lie above another if it is made at high pressure or temperature. DFT can also misrank two forms, as r²SCAN puts rutile above anatase, and hcp Co above bcc.", "r²SCAN leaves the 4f electron of trivalent Ce at the Fermi level, which can make an insulator a metal. A partly filled 4f shell has several states in r²SCAN, and a calculation can end in one that is up to 0.1 eV per atom above the lowest.", "Beside the open 4f shell of trivalent Ce, Eu or Yb, the gap in r²SCAN usually opens at the 4f levels, and was 4 to 8 times too narrow in our tests on five oxides.", "r²SCAN can choose the wrong magnetic order, or give one to a crystal that really has none."], "caution": "Some of these results are doubtful; see the notes after them.", "structure": {"cell": {"a": 6.567, "b": 7.232, "c": 6.875, "beta": 98.09}, "sites": [["Ce", "4e", 0.1907, 0.0533, 0.3038], ["Cu", "4e", 0.4241, 0.66, 0.4493], ["S", "4e", 0.0897, 0.7257, 0.4981], ["S", "4e", 0.4151, 0.1171, 0.7229]], "relaxed_in": "r²SCAN", "starting_structure": "a measured one from the Crystallography Open Database"}, "values": {"refractive_index_at_long_wavelengths": 2.7, "electronic_permittivity": 7.31, "refractive_index_at_589_nm": 3.14, "refractive_index_at_589_nm_by_polarisation": {"nearly perpendicular to the bc plane": 2.99, "along b": 3.02, "at 3° from c": 3.38}, "birefringence_at_long_wavelengths": 0.116, "birefringence_at_589_nm": 0.388, "abbe_number": null, "onset_of_direct_absorption_at_1_per_μm_eV": 2.1, "onset_above_band_gap_eV": 0.01, "onset_of_direct_absorption_at_10_per_μm_eV": 2.28, "direct_absorption_at_589_nm_per_μm": 1.1, "efficiency_of_an_ideal_solar_cell_0.5_μm_thick_by_direct_absorption_percent": 19.8}, "ground_state": {"method": "r²SCAN", "program": "dft", "energy_above_hull_meV_per_atom": 8, "magnetic_order": "ferromagnetic", "kind_of_order_is_decided_in_this_method": false}, "notes_on_the_results": {"notes": ["Every transition is moved up by 1.43 eV, which makes the least direct gap 2.09 eV, as in HSE06. That is also its band gap.", "The transition across r²SCAN's least direct gap, at Γ, is weak: its Kane energy 2|p|²/m is 0.08 eV, as a mean over polarisations. The first transition at that point whose mean Kane energy is 1 eV or more lies 0.98 eV higher.", "The polarisations' onsets lie close together: their spread, from where one reaches 1 per μm to where all do, is 0.07 eV.", "Up to 9 eV, the mean ε₂, smoothed, has peaks of 1.9 at 2.3 eV, 8.4 at 4.5 eV and 8.2 at 7.3 eV.", "Light of 589 nm lies above the direct gap, so the index there is the real part of a complex one, which we haven't tested and which can change fast with the wavelength. The mean index doesn't rise from 656 nm to 486, where it is 2.93 and 2.83, so it has no Abbe number.", "Sunlight (AM1.5G) offers 12.6 mA/cm² above the band gap of 2.09 eV, of which a film 500 nm thick on a mirror, with no reflection at its front, absorbs 12.0. With only the radiative loss of a perfect absorber with that gap, a film's efficiency would be 19.8%. That is as uncertain as the absorption near the edge.", "The shift exceeds the gap that it corrects, so the strength of the absorption near the edge is uncertain. Where that absorption is strong, the index is uncertain too, even at long wavelengths. In a magnet one shift for all transitions is crude, and those within an ion's own shell, which colour many such crystals, are missing. r²SCAN misplaces the f levels of Ce, so the transitions from or to them are unreliable.", "The remaining notes are on the crystal's structure and ground state.", "The crystal lies 8 meV per atom above another structure of this formula, one from Alexandria in space group Pnma.", "The magnetic order is undecided, since the lowest states are too close to rank with confidence.", "The gap depends on the order: in r²SCAN and on the same k-points, another state, with opposed spins and no net moment, has a gap that is 0.11 eV wider."]}, "run_times": {"this_property": ["HSE06 single point with band energies (16 atoms, 24 k-points, bands at 7 k-points, spin-polarised): 24 min on 16 vCPUs (AMD EPYC).", "r²SCAN single point with independent-particle optics, with its SCF unconverged, 2 runs (16 atoms, 150 k-points, 111 empty bands, spin-polarised): 4.5 to 7.4 min each on 16 vCPUs (AMD EPYC).", "r²SCAN single point with independent-particle optics (16 atoms, 150 k-points, 111 empty bands, spin-polarised): 13 min on 32 vCPUs (AMD EPYC).", "r²SCAN single point with independent-particle optics (16 atoms, 150 k-points, 1 k-point for the optics, 71 empty bands, spin-polarised): 8.9 min on 16 vCPUs (AMD EPYC).", "Together these used 19 vCPU-hours."]}}